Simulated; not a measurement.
{"formula": "GaPSe4", "space_group": "C2/c", "property": "spin–orbit splittings at the band edges", "method": {"name": "r²SCAN with spin–orbit coupling", "program": "dft", "known_error": "In our tests on 11 semiconductors with no atom heavier than tellurium, r²SCAN's split-off energies were typically 5% under the measured ones (in Carrier and Wei, arXiv:cond-mat/0403409), while its gaps are usually too narrow, and its spin splittings have had only one test against measurement (Sakano et al., arXiv:1205.3005)."}, "notes": ["The bands, and so the gap, were made self-consistent with spin–orbit coupling, with no atom moved.", "The crystal has an inversion, which with time reversal keeps every level twofold, so no band's spins are split.", "Coordinates of k are in the reciprocal axes of the conventional cell.", "The remaining notes are on the crystal's structure and ground state.", "The gap in r²SCAN+rVV10 is typically 20 to 30% too narrow, by our tests."], "values": {"r²SCAN_gap_without_the_coupling_eV": 1.43, "r²SCAN_gap_with_the_coupling_eV": 1.43, "valence_top_at": "near k = (0.67, 0, −0.29)", "conduction_bottom_at": "zone-boundary point k = (1, 0, 0)", "valence_spin_splitting_meV": 0, "valence_spin_splitting_coefficient_α_eV_Å": 0, "conduction_spin_splitting_meV": 0, "conduction_spin_splitting_coefficient_α_eV_Å": 0}, "structure": {"cell": {"a": 11.02, "b": 6.049, "c": 11.066, "beta": 114.91}, "sites": [["Ga", "4e", 0, 0.0684, 0.25], ["P", "4e", 0, 0.5678, 0.25], ["Se", "8f", 0.0463, 0.2049, 0.9222], ["Se", "8f", 0.1731, 0.3423, 0.2954]], "relaxed_in": "r²SCAN+rVV10", "starting_structure": "a calculated one from the Open Quantum Materials Database"}, "ground_state": {"method": "r²SCAN+rVV10", "program": "dft", "energy_above_hull_meV_per_atom": 36, "magnetic_order": "none"}, "notes_on_the_results": {"notes": ["Without the coupling, neither edge is a threefold level that lies clear of the other bands, so no split-off energy is given.", "The remaining notes are on the crystal's structure and ground state.", "The crystal's relaxation began in space group P-1 with 12 atoms in the primitive cell, and ended within 0.03 Å of the higher symmetry of space group C2/c.", "The crystal lies 36 meV per atom above another structure of this formula, one built by analogy with a form of GaPS₄, in space group P2_1/c."]}, "run_times": {"this_property": ["r²SCAN single point (12 atoms, 32 k-points): 14 s on 4 vCPUs (Intel Xeon).", "r²SCAN single point (12 atoms, 120 k-points): 8 s on 16 vCPUs (AMD EPYC).", "r²SCAN single point with band energies (12 atoms, 32 k-points, bands at 112 k-points): 10 s on 16 vCPUs (AMD EPYC).", "r²SCAN single point with band energies (12 atoms, 32 k-points, bands at 22 k-points): 35 s on 4 vCPUs (Intel Xeon).", "r²SCAN+SOC single point with band energies (12 atoms, 32 k-points, with a search for the band edges over many further k-points): 14 s on 16 vCPUs (AMD EPYC).", "Together these used 12 vCPU-minutes."]}}